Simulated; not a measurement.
{"reaction": "MoF4 + H2 → MoHF3 + HF", "what": "Exchange of F in molybdenum tetrafluoride with H2, in the gas", "about": "Each species is calculated as one uncharged molecule in vacuum, in its lowest form found, whatever its form in a real solid, liquid or vapour. Molecules are chosen to fill series, and some have never been made.", "series": ["Exchange of F in MF4 with H2, in the gas", "Exchange of X in MoX4 with H2, in the gas", "Exchange of F in MoF4 with a co-reactant, in the gas"], "method": {"program": "The DFT code, in Gaussian basis sets, with all electrons and scalar relativity (X2C).", "structures": "Shapes, conformers and spins were searched with the learned potential OrbMol-v2. The lowest few of each spin were then relaxed in PBE0-D3(BJ), which also gave the harmonic vibrations. That used x2c-TZVPPall on C and H, and the energies' basis on other atoms.", "energies": "Single points on those structures, each with a search for lower electronic states, in x2c-TZVPPall (quadruple zeta from K on) with added diffuse functions, and with no counterpoise correction. Open shells are unrestricted, and so is a singlet where that lowers it. Each species has the spin that is lowest in ωB97M-V, which is the main method. ωB97M(2) is a double hybrid. Its second-order term can fail badly for a partly filled d shell, above all in the first row.", "CCSD(T)": "On restricted Hartree–Fock orbitals, in x2c-TZVPPall, plus MP2's change on going to x2c-QZVPPall with added diffuse functions. Hf to Hg instead have cc-pwCVTZ-PP and cc-pwCVQZ-PP, with core potentials. The valence is correlated, with any shells just under it, and the rest is frozen. It isn't extrapolated to a complete basis.", "thermal_terms": "An ideal gas at 1 bar, of rigid rotors with PBE0-D3(BJ)'s unscaled harmonic vibrations. The entropy of modes under about 100 cm⁻¹ is damped by Grimme's formula. Only one conformer counts, so entropies and free energies of floppy molecules are rough. All the methods share these terms, and the spin–orbit shift.", "charges_and_bond_orders": "Intrinsic charges and spin populations come from the DFT code's own form of intrinsic atomic orbitals, and bond orders are Wiberg–Mayer indices in similar orbitals.", "spin_orbit_coupling": "Its shift is that of self-consistent two-component PBE0, in a triple-zeta basis with spin–orbit core potentials on heavy atoms. A light degenerate radical has its first-order lowering instead, and a free F, Cl or Br atom has its hydride's shift plus that lowering (an atom's from the DFT code's built-in PBE atom)."}, "check_against_measurements": "This reaction counts as unchecked, as the check had too few cases like it. On 30 measured exchange enthalpies (nearly all the mean, per ligand, of replacing all of a centre's halides, methyls or hydrides with HF or water), ωB97M-V is off by a mean of 5 kJ/mol (11%), and passes the marks that were set beforehand.", "check_of_the_search": "Of 139 random reactions that were searched again, with 2.5 times the effort and other random starts, 0 of 263 species and 2 of 32 saddles came out over 4 kJ/mol lower. The largest fall in a barrier was 41 kJ/mol (13%). The reaction enthalpies moved by a mean of 0.1 kJ/mol (0.04%). That leaves out 1 whose repeat hadn't ended.", "products_less_reactants": {"enthalpy_at_298_K_kJ_per_mol": {"ωB97M-V": 62.6, "PBE0-D3(BJ)": 60.1, "r²SCAN-D4": 76.5, "ωB97M(2)": 68.5, "CCSD(T)": 52.5}, "agreement": "The 5 values agree on its sign. They span 24 kJ/mol, or 38% of ωB97M-V's.", "its_parts_kJ_per_mol": {"ωB97M-V electronic energy": 54.2, "spin–orbit shift": 0.2, "PBE0-D3(BJ) zero-point energy": 11.7, "heating to 298 K": -3.5}, "PBE0-D3(BJ)_entropy_at_298_K_J_per_mol_K": 22, "ωB97M-V_Gibbs_energy_at_1_bar_kJ_per_mol": {"298 K": 56, "500 K": 51, "700 K": 45}, "D3(BJ)_dispersion's_part_of_PBE0's_value_kJ_per_mol": 0.3}, "barrier": {"path": "One step, in the reactant's spin, in which one molecule of the co-reactant binds to the centre, and passes a hydrogen to the leaving ligand's donor atom. No other mechanism was searched, and one may be faster. Oxidative addition followed by reductive elimination, a common path on a centre with d electrons to spare, wasn't searched.", "search": "It's the lowest found in 16 tries with the learned potential OrbMol-v2, refined in PBE0-D3(BJ). It was followed downhill to both sides in PBE0-D3(BJ) too.", "check_against_measurements": "This kind of step is unchecked, as the check had no such case. A check on 9 measured activation energies (of β-hydride elimination from alkyls of B, Al and Ga, and of the decay of SiH4, Si2H6 and GeH4) missed its marks, as only 5 gave a saddle in PBE0. With ωB97M-V added for such saddles, 9 of the same cases give one, and ωB97M-V is off by a mean of 10 kJ/mol (6.3%), and most on Si2H6, whose saddle lies under its products. Its changes between like molecules are 83% off, and too few are clear for a verdict.", "from_the_separate_reactants_to_the_saddle_without_tunnelling": {"enthalpy_at_298_K_kJ_per_mol": {"ωB97M-V": 124.8, "PBE0-D3(BJ)": 117.4, "r²SCAN-D4": 112.7, "ωB97M(2)": 125.7, "CCSD(T)": 125.4}, "agreement": "The 5 values agree on its sign. They span 13 kJ/mol, or 10% of ωB97M-V's.", "its_parts_kJ_per_mol": {"ωB97M-V electronic energy": 119.8, "spin–orbit shift": 0.0, "PBE0-D3(BJ) zero-point energy": 13.7, "heating to 298 K": -8.7}, "PBE0-D3(BJ)_entropy_at_298_K_J_per_mol_K": -109, "ωB97M-V_Gibbs_energy_at_1_bar_kJ_per_mol": {"298 K": 157, "500 K": 179, "700 K": 202}, "D3(BJ)_dispersion's_part_of_PBE0's_value_kJ_per_mol": -3.5}, "saddle_in_PBE0-D3(BJ)": {"imaginary_wavenumber_cm⁻¹": 853, "breaking": [{"bond": "H–H", "length_Å": 0.925, "order": 0.49}, {"bond": "Mo–F", "length_Å": 2.063, "order": 0.43}], "forming": [{"bond": "F–H", "length_Å": 1.336, "order": 0.23}, {"bond": "Mo–H", "length_Å": 1.85, "order": 0.38}], "moving_hydrogen's_intrinsic_charge_e": 0.26, "centre's_intrinsic_charge_e": 1.75, "atoms_Å": "Mo 0.000 0.000 0.000; F 0.453 -1.652 -0.684; F -1.467 -0.522 1.008; F 1.288 0.734 -1.435; F 0.845 1.197 1.101; H -0.875 0.393 -1.582; H 0.006 0.587 -1.786"}}, "rates": {"method": "Transition-state theory for this one path, with no tunnelling or recrossing, for a free precursor molecule in 100 Pa of the co-reactant. It's capped where the step or its reverse would outrun the collisions of hard spheres 5 Å across. Oxidative addition followed by reductive elimination, a common path on a centre with d electrons to spare, wasn't searched. It's the forward rate alone, in the high-pressure limit, so a small molecule at a reactor's pressure can be far slower, and a surface far faster. The rates aren't checked against measurements, and an error of 10 kJ/mol changes one 8-fold at 300 °C. The methods share their entropies, whose error can be tenfold too, and isn't in the spread.", "200 °C": {"log10_of_the_rate_per_s": {"ωB97M-V": -9.5, "PBE0-D3(BJ)": -8.7, "r²SCAN-D4": -8.2, "ωB97M(2)": -9.6, "CCSD(T)": -9.5}, "spread_across_methods_in_powers_of_ten": 1.4, "in_ωB97M-V": {"set_by": "the saddle", "ΔH_kJ_per_mol": 122, "log10_of_the_prefactor_of_exp(−ΔH/RT)_per_s": 4.0}}, "300 °C": {"log10_of_the_rate_per_s": {"ωB97M-V": -7.0, "PBE0-D3(BJ)": -6.4, "r²SCAN-D4": -5.9, "ωB97M(2)": -7.1, "CCSD(T)": -7.1}, "spread_across_methods_in_powers_of_ten": 1.2, "in_ωB97M-V": {"set_by": "the saddle", "ΔH_kJ_per_mol": 121, "log10_of_the_prefactor_of_exp(−ΔH/RT)_per_s": 4.0}}, "400 °C": {"log10_of_the_rate_per_s": {"ωB97M-V": -5.3, "PBE0-D3(BJ)": -4.7, "r²SCAN-D4": -4.4, "ωB97M(2)": -5.4, "CCSD(T)": -5.3}, "spread_across_methods_in_powers_of_ten": 1.0, "in_ωB97M-V": {"set_by": "the saddle", "ΔH_kJ_per_mol": 120, "log10_of_the_prefactor_of_exp(−ΔH/RT)_per_s": 4.0}}}, "species": [{"species": "MoF4", "name": "molybdenum tetrafluoride", "formula": "F4Mo", "spin": "triplet", "⟨S²⟩_in_ωB97M-V": 2.005, "spins_tried": ["singlet", "triplet"], "electronic_energies_of_other_low_spins_over_this_one_kJ_per_mol": {"broken-symmetry singlet (a mixture of spins, with ⟨S²⟩ = 0.99 in ωB97M-V)": {"ωB97M-V": 34.7, "PBE0-D3(BJ)": 40.0, "r²SCAN-D4": 45.6, "ωB97M(2)": 36.7}}, "starts_relaxed": {"by the learned potential": 34, "by DFT, until clearly higher": 10}, "in_PBE0-D3(BJ)": {"bonds_to_the_centre": [{"ligand": "F", "count": 4, "distances_Å": {"Mo–F": 1.848}, "bond_order": 0.82, "relaxed_force_constant_N_per_m": 440, "ligand's_intrinsic_charge_e": -0.48}], "angles_degrees": {"F–Mo–F": [109, 110]}, "centre's_charge_e": {"intrinsic": 1.93, "Bader": 2.48}, "centre's_intrinsic_spin_population": 1.72, "dipole_moment_D": 0.02, "highest_filled_level_eV": -7.46, "orbital_gap_eV": 4.89, "zero_point_energy_kJ_per_mol": 19.9, "entropy_at_298_K_J_per_mol_K": 343, "strongest_harmonic_infrared_bands_[cm⁻¹,km/mol]": [[101, 99], [685, 581]], "atoms_Å": "Mo 0.000 0.000 0.000; F 0.340 -1.694 -0.655; F -1.807 0.170 0.346; F 0.509 1.256 -1.256; F 0.954 0.265 1.561"}}, {"species": "H2", "name": "hydrogen", "formula": "H2", "smiles": "[H][H]", "spin": "singlet"}, {"species": "MoHF3", "name": "trifluorohydridomolybdenum", "formula": "HF3Mo", "spin": "triplet", "⟨S²⟩_in_ωB97M-V": 2.008, "spins_tried": ["singlet", "triplet"], "electronic_energies_of_other_low_spins_over_this_one_kJ_per_mol": {"broken-symmetry singlet (a mixture of spins, with ⟨S²⟩ = 1.00 in ωB97M-V)": {"ωB97M-V": 38.1, "PBE0-D3(BJ)": 39.9, "r²SCAN-D4": 41.6, "ωB97M(2)": 38.3}}, "starts_relaxed": {"by the learned potential": 34, "by DFT, until clearly higher": 10}, "in_PBE0-D3(BJ)": {"bonds_to_the_centre": [{"ligand": "H", "count": 1, "distances_Å": {"Mo–H": 1.654}, "bond_order": 0.92, "relaxed_force_constant_N_per_m": 237, "ligand's_intrinsic_charge_e": -0.12}, {"ligand": "F", "count": 3, "distances_Å": {"Mo–F": 1.842}, "bond_order": 0.82, "relaxed_force_constant_N_per_m": 452, "ligand's_intrinsic_charge_e": -0.48}], "angles_degrees": {"F–Mo–F": [118], "F–Mo–H": [98]}, "centre's_charge_e": {"intrinsic": 1.56, "Bader": 2.15}, "centre's_intrinsic_spin_population": 1.9, "dipole_moment_D": 0.58, "highest_filled_level_eV": -7.46, "orbital_gap_eV": 4.96, "zero_point_energy_kJ_per_mol": 33.2, "entropy_at_298_K_J_per_mol_K": 321, "strongest_harmonic_infrared_bands_[cm⁻¹,km/mol]": [[169, 29], [457, 62], [690, 16], [712, 403], [2017, 71]], "atoms_Å": "Mo 0.000 0.000 0.000; H 0.767 -1.177 -0.873; F 1.135 1.393 -0.407; F 0.146 -0.786 1.660; F -1.628 -0.076 -0.858"}}, {"species": "HF", "name": "hydrogen fluoride", "formula": "HF", "smiles": "F", "spin": "singlet"}], "run_times": ["search over shapes, conformers and spins, with the learned potential OrbMol-v2, 4 runs (2 to 5 atoms): 10 to 21 s each on 4 vCPUs (AMD EPYC).", "PBE0-D3(BJ) relaxations and vibrations, in the DFT code, 4 runs (2 to 5 atoms): 3 to 1,147 s each on 4 vCPUs (AMD EPYC).", "single points in four functionals, with PBE0's charges and bond orders, in the DFT code, 7 runs (2 to 7 atoms): 9 to 145 s each on 4 vCPUs (AMD EPYC).", "PBE0 single points without and with spin–orbit coupling, in the DFT code, 5 runs (2 to 7 atoms): 3 to 50 s each on 4 vCPUs (AMD EPYC).", "CCSD(T) in a triple-zeta basis, and MP2 in a quadruple-zeta one, in the DFT code, 3 runs (5 to 7 atoms): 114 to 298 s each on 8 vCPUs (AMD EPYC).", "CCSD(T) in a triple-zeta basis, and MP2 in a quadruple-zeta one, in the DFT code, 2 runs (2 atoms): 3 s each on 4 vCPUs (AMD EPYC).", "search for the saddle point, with the learned potential OrbMol-v2 (7 atoms): 98 s on 4 vCPUs (AMD EPYC).", "PBE0-D3(BJ) saddle search and vibrations, in the DFT code (7 atoms): 553 s on 4 vCPUs (AMD EPYC)."]}